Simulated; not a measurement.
{"formula": "Fr2ReBr6", "space_group": "Fm-3m", "property": "refractive index and optical absorption", "method": {"name": "r²SCAN+rVV10 by independent particles, moved to HSE06's gap, without excitons, local fields, phonons or spin–orbit coupling", "program": "dft", "known_error": "We have no test on magnets, and in our tests on 54 other crystals with direct gaps over 1.2 eV, it missed the refractive index measured below the gap by 3% on average."}, "notes": ["In a magnet one shift for all transitions is crude, and those within an ion's own shell, which colour many such crystals, are missing. Its magnetic order, with its orbitals, has less symmetry than the given structure, and so adds to any difference between polarisations. Domains, or warmth, would average that part out. If p, d or f levels of Re form a band edge, spin–orbit coupling mixes them, which can brighten a weak or forbidden transition, though not one that parity forbids.", "Spin–orbit coupling, which is left out, may change the gap and this spectrum.", "The onsets share the error of HSE06's gap. In our one test on a magnet of a 4d or 5d metal HSE06's gap was about 2 eV wider than the measured one, and in 44 magnetic insulators of 3d metals it missed by 0.7 eV on average.", "The remaining notes are on the crystal's structure and ground state.", "Nearly all the compounds of Fr from which the hull is built are copies of like elements' compounds, so a missing competing phase is likelier than usual.", "Without a U, the gap in r²SCAN+rVV10 of a compound with moments on an open d shell can be several times too narrow.", "The magnetic orders were compared without spin–orbit coupling, which is strong on Re, and can change which is lowest.", "r²SCAN+rVV10 can choose the wrong magnetic order, or give one to a crystal that really has none."], "caution": "Some of these results are doubtful; see the notes after them.", "structure": {"cell": {"a": 10.766}, "sites": [["Fr", "8c", 0.25, 0.25, 0.25], ["Re", "4a", 0, 0, 0], ["Br", "24e", 0.2346, 0, 0]], "relaxed_in": "r²SCAN+rVV10", "starting_structure": "a guess, made by putting other elements into another crystal's structure, with its cell estimated from like compounds, by learned potentials and a fit to DFT's volumes"}, "values": {"refractive_index_at_long_wavelengths": 1.97, "electronic_permittivity": 3.87, "refractive_index_at_589_nm": 2.05, "abbe_number": 14, "onset_of_direct_absorption_at_1_per_μm_eV": 3.05, "onset_above_band_gap_eV": 0.29, "onset_of_direct_absorption_at_10_per_μm_eV": 3.13, "direct_absorption_at_589_nm_per_μm": 0, "efficiency_of_an_ideal_solar_cell_0.5_μm_thick_by_direct_absorption_percent": 2.6}, "ground_state": {"method": "r²SCAN+rVV10", "program": "dft", "energy_above_hull_meV_per_atom": 0, "magnetic_order": "antiferromagnetic"}, "notes_on_the_results": {"notes": ["Every transition is moved up by 0.98 eV, which makes the least direct gap 2.87 eV, as in HSE06. The band gap in HSE06 is 2.76 eV, and without phonons nothing is absorbed between the two.", "The transition across r²SCAN+rVV10's least direct gap is forbidden or nearly so: its Kane energy 2|p|²/m is under 0.01 eV. The first transition at that point whose mean Kane energy is 1 eV or more lies 1.72 eV higher.", "The polarisations' onsets lie close together: their spread, from where one reaches 1 per μm to where all do, is 0.01 eV.", "Up to 10 eV, the mean ε₂, smoothed by 0.1 eV, has 8 peaks, of which the lowest in energy and the most prominent are 0.93 at 3.2 eV, 3.2 at 4.5 eV, 2.8 at 5.9 eV and 3.7 at 6.9 eV.", "Sunlight (AM1.5G) offers 3.4 mA/cm² above the band gap of 2.76 eV, of which a film 500 nm thick on a mirror, with no reflection at its front, absorbs 1.2 by direct transitions. With only the radiative loss of a perfect absorber with that gap, a film's efficiency would be 2.6%.", "The order of its spins splits polarisations that the given structure makes alike, so the spread of the onsets is unsure, and the birefringence may owe something to that order."]}, "run_times": {"this_property": ["HSE06 single point with band energies (18 atoms, 8 k-points, bands at 4 k-points, spin-polarised): 26 s on 32 vCPUs (Intel Xeon).", "r²SCAN+rVV10 single point with independent-particle optics, 2 runs (18 atoms, 64 k-points, spin-polarised): 38 s (1 k-point for the optics, 47 empty bands) and 10 min (117 empty bands, k·p interpolation between the k-points) on 16 vCPUs (Intel Xeon).", "Together these used 3.1 vCPU-hours."]}}